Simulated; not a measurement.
{"formula": "Na2Sc2ThTe6", "space_group": "C2/m", "property": "refractive index and optical absorption", "method": {"name": "r²SCAN+rVV10 by independent particles, moved to HSE06's gap, without excitons, local fields, phonons or spin–orbit coupling", "program": "dft", "known_error": "In our tests on 54 crystals with direct gaps over 1.2 eV, it missed the refractive index measured below the gap by 3% on average, while Abbe numbers were about a quarter too high, and absorption near the edge was often only half the measured."}, "notes": ["If p, d or f levels of Te form a band edge, spin–orbit coupling mixes them, which can brighten a weak or forbidden transition, though not one that parity forbids, and can shrink the spread between polarisations.", "The onsets share the error of HSE06's gap. In our tests on 150 semiconductors to which it gave 1 to 4 eV, HSE06 missed the measured gap by 0.3 eV on average, and was up to about 1 eV too narrow in ionic ones.", "Coordinates of k are in the reciprocal axes of the conventional cell.", "The remaining notes are on the crystal's structure and ground state.", "The gap in r²SCAN+rVV10 is typically 20 to 30% too narrow, by our tests.", "With spin–orbit coupling a gap in r²SCAN+rVV10 is usually too narrow, so it needn't be nearer the real one than the gap without."], "caution": "Some of these results are doubtful; see the notes after them.", "values": {"refractive_index_at_long_wavelengths": 2.77, "electronic_permittivity": 7.67, "refractive_index_at_589_nm": 3.38, "refractive_index_at_589_nm_by_polarisation": {"perpendicular to the ab plane": 2.89, "along b": 3.57, "along a": 3.63}, "birefringence_at_long_wavelengths": 0.313, "birefringence_at_589_nm": 0.744, "abbe_number": null, "onset_of_direct_absorption_at_1_per_μm_eV": 2.3, "onset_above_band_gap_eV": 0.75, "onset_of_direct_absorption_at_10_per_μm_eV": 2.4, "direct_absorption_at_589_nm_per_μm": 0, "efficiency_of_an_ideal_solar_cell_0.5_μm_thick_by_direct_absorption_percent": 10.3}, "structure": {"cell": {"a": 7.391, "b": 12.898, "c": 7.807, "beta": 107.99}, "sites": [["Na", "4g", 0, 0.1599, 0], ["Sc", "4h", 0, 0.3327, 0.5], ["Th", "2c", 0, 0, 0.5], ["Te", "4i", 0.2791, 0, 0.2694], ["Te", "8j", 0.2499, 0.1744, 0.7303]], "relaxed_in": "r²SCAN+rVV10", "starting_structure": "a calculated one from the Alexandria database"}, "ground_state": {"method": "r²SCAN+rVV10", "program": "dft", "energy_above_hull_meV_per_atom": 24, "magnetic_order": "none"}, "notes_on_the_results": {"notes": ["Every transition is moved up by 0.43 eV, which makes the least direct gap 2.17 eV, as in HSE06. The band gap in HSE06 is 1.55 eV, and without phonons nothing is absorbed between the two.", "The transition across r²SCAN+rVV10's least direct gap, at a point near k = (0, 0.84, 0), is forbidden or nearly so: its Kane energy 2|p|²/m is under 0.01 eV. The first transition at that point whose mean Kane energy is 1 eV or more lies 1.35 eV higher.", "Some polarisation reaches 1 per μm at 2.28 eV, and at 2.40 eV all of them do, a spread of 0.12 eV. The first polarisation lies along b and the last perpendicular to the ab plane, 90° apart.", "Up to 9 eV, the mean ε₂, smoothed by 0.1 eV, has peaks of 12 at 2.7 eV, 9.0 at 4.6 eV and 7.1 at 6.7 eV.", "The mean index rises by 0.9984 from 656 to 486 nm, for an Abbe number of 2.4, which doesn't count, since the crystal absorbs at or near those wavelengths.", "Sunlight (AM1.5G) offers 27.4 mA/cm² above the band gap of 1.55 eV, of which a film 500 nm thick on a mirror, with no reflection at its front, absorbs 9.2 by direct transitions. With only the radiative loss of a perfect absorber with that gap, a film's efficiency would be 10.3%. With so indirect a gap a real film also absorbs with a phonon's help, as silicon does, and could be far more efficient.", "Spin–orbit coupling, which is left out, narrows the least direct gap by 0.12 eV, and may move the onsets by as much. The absorption at 589 nm could then be much stronger."]}, "run_times": {"this_property": ["HSE06 single point with band energies (11 atoms, 45 k-points, bands at 7 k-points): 57 s on 16 vCPUs (Intel Xeon).", "r²SCAN+rVV10 single point with independent-particle optics (11 atoms, 60 k-points, 30-point k-mesh for the optics, 158 bands, k·p interpolation between the k-points): 1.9 min on 4 vCPUs (Intel Xeon).", "r²SCAN+rVV10 single point with independent-particle optics (11 atoms, 60 k-points, 1 k-point for the optics, 44 empty bands): 41 s on 4 vCPUs (Intel Xeon).", "Together these used 25 vCPU-minutes."]}}